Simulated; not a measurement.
{"kind": "the pinning of a ferroelectric domain wall by a point defect", "material": "AlN", "phase": "wurtzite (P6₃mc), whose non-polar parent has flat hexagonal layers. That phase is assumed, and needn't be the stable one, nor switch in practice", "condition": "on its own relaxed lattice", "wall": "180° wall on (10-10), the zigzag inversion boundary IDB*", "defect": "In in place of Al, neutral", "site": "at (0.333, 0.667, 0) of the non-polar parent's cell", "method": "Plane-wave PAW DFT at 0 K, with no applied field and no zero-point energy, in our DFT code, whose builds are named with the runs below. The main method is r²SCAN+rVV10, on whose forces the structures were relaxed. The periodic cell has 216 sites and two walls, and is 24 Å long. Its vectors are held at the clean cell's, midway through a step. The defect repeats every 9.3 Å along the wall, one to 93 Å², and every energy is for that area. One wall was put at 4 places, 2.7 Å apart. At each, the defect began on its own site, wherever the switching had carried that, and its diffusion wasn't searched. Deep in a domain the defect lies 7.2 Å or more from either wall. Each time DFT relaxed it, the learned potential PET-MAD then relaxed 11 shaken copies, and DFT tried the lowest other forms that it found, and those from the wall's other places, if any. A wall's stated distance leaves out any slide or lean of under a fifth of a step. At its lowest place, the host's moves and any empty site count from a clean cell whose wall lies only about there, which can shift them by 0.1 Å or more. A climbing elastic band joins each place to the next. It began on the clean wall's path, and on another too where PET-MAD found a lower one from other orders of the moving rows. The wall was held flat, so that all the rows of atoms in one plane reverse together, and PET-MAD proposed the band's steps. A wall that moves row by row meets lower barriers. The values in r²SCAN, PBEsol, LDA and HSE06 are single points on the main method's structures, stretched to each one's own lattice, which tend to agree better than separate relaxations would. Our DFT code's energies are on a shifted 2×2×1 k-mesh, at a cutoff of 540 eV (510 in HSE06). Its search for lower electronic states was on for each of those points, which were closed shells, without spin.", "numerical_checks": "For 55 cases in AlN, GaN and ZnO, a cell of 1.5 or 2 times the area, with longer columns, changed 54 bindings by 0.012 eV on average (7% of their mean size, and 0.15 eV at most, though some under 0.04 eV rose by half or more), and one by 0.22 eV, or 46% (GaN's N vacancy with a charge of +3, which took another form in the wider cell). But the barrier through the defect, less the clean wall's, fell in 46 of the 47 that have one, on average by about 100% of its mean size, and in nine enough to change its sign. For three defects in PbTiO₃, at 2.25 times the area, those two changes were 27% and 87%. For six at HfO₂'s Pbca wall, at twice the area, they were 7% and 104%, and for a charged vacancy the second changed sign. At another of HfO₂'s (010) walls three bindings fell by 8 to 38%, most for a charged vacancy that had held the wall partway through a step. So barriers, and such bindings, hold only for the cell that is named. Other walls of fluorites, and the niobates, hadn't been compared so. In 16 cases VASP's bindings on the same structures differed by 4% on average. Three times as many shaken copies changed none of 15 defects in AlN, HfO₂ and PbTiO₃ by over 1 meV, but shakes can miss a lower form altogether. Only fluorites can have had such starts, and the method says if they did. ", "series": ["The 180° wall on (10-10), the zigzag inversion boundary IDB*, in AlN, on its own relaxed lattice, with a defect at (0.333, 0.667, 0) of the non-polar parent's cell, in a supercell of 216 sites, changing the defect", "The 180° wall on (10-10), the zigzag inversion boundary IDB*, in AlN, with In in place of Al, neutral, at (0.333, 0.667, 0) of the non-polar parent's cell, changing the cell's width"], "lab_check": "No measured barrier or binding energy was found, nor any directly measured wall energy, so those are unchecked. The main method met five of six marks on walls' structure and gap, which were set beforehand. At GaN's (10-10) wall one domain's Ga layers lie 7.5 pm along c from the other's N layers, against a measured 8 ± 1 (7% less), and the wall expands by 4.7 pm, against 0 ± 4, which is the miss (1.7% of the planes' spacing; Labat et al., doi:10.1021/acsnano.5b03857). That plane is lower than (11-20), as is seen. The gap there is unchanged within 0.4%, where luminescence suggests a fall of 0.55% (arXiv:1607.04036). That met its mark only barely, so small changes of a gap shouldn't be trusted. In GaN with 31% Sc, the steps between facing columns are 2% larger for the metals, and 15% smaller for N, than those imaged in a film that its authors modelled at that share (arXiv:2312.08645).", "frame": "The wall lies in the xy plane, with the domain A above it and B below, and a step moves it upwards, so that B grows. From the non-polar parent, A's cations are shifted against its anions towards +x, and B's towards −x, and at a 90° wall both towards +z as well. A row is a line of atoms along x.", "meanings": "The binding energy is how far the lowest of the wall's places lies below the defect deep in the domain that it prefers. It's about zero or negative for a defect that repels the wall. The highest climb is the largest rise from any place to a later one as the wall passes, where steps beyond those calculated are taken to have the clean barrier.", "binding_energy_eV": {"r²SCAN+rVV10": 0.007, "r²SCAN": 0.008, "PBEsol": 0.002, "LDA": 0.002, "HSE06": 0.006}, "energy_deep_in_B_less_that_deep_in_A_eV": {"r²SCAN+rVV10": 0.0, "r²SCAN": 0.0, "PBEsol": 0.0, "LDA": 0.0, "HSE06": 0.0}, "clean_wall's_barrier_eV": {"r²SCAN+rVV10": 3.109, "r²SCAN": 3.11, "PBEsol": 2.868, "LDA": 2.976, "HSE06": 3.071}, "barrier_of_the_step_through_the_defect_upwards_and_downwards_eV": {"r²SCAN+rVV10": [3.42, 3.341], "r²SCAN": [3.423, 3.351], "PBEsol": [3.149, 3.07], "LDA": [3.261, 3.185], "HSE06": [3.374, 3.307]}, "highest_climb_to_pass_the_defect_upwards_and_downwards_eV": {"r²SCAN+rVV10": [3.511, 3.504], "r²SCAN": [3.519, 3.511], "PBEsol": [3.222, 3.22], "LDA": [3.341, 3.338], "HSE06": [3.464, 3.458]}, "agreement": "Every method puts the defect's binding energy to the wall within 0.02 of zero. The methods agree on the sign of the barrier of the step through the defect, as the mean of its two directions, less the clean wall's, and span 13% of the largest value. The methods agree on the sign of the highest climb to pass the defect, in the harder direction, less the clean wall's barrier, and span 13% of the largest value.", "as_the_wall_passes": {"states": ["defect deep in A", "wall 3.6 Å below the defect", "top of band 1", "wall 0.9 Å below the defect", "top of band 2", "wall 1.8 Å above the defect", "top of band 3", "wall 4.5 Å above the defect", "defect deep in B"], "energies_eV": {"r²SCAN+rVV10": [0.0, -0.007, 3.28, 0.084, 3.504, 0.163, 3.17, 0.0, 0.0], "r²SCAN": [0.0, -0.008, 3.28, 0.088, 3.511, 0.16, 3.169, 0.0, 0.0], "PBEsol": [0.0, -0.003, 3.025, 0.071, 3.219, 0.149, 2.928, 0.0, 0.0], "LDA": [0.0, -0.002, 3.136, 0.078, 3.338, 0.153, 3.037, 0.0, 0.0], "HSE06": [0.0, -0.006, 3.23, 0.084, 3.458, 0.151, 3.125, 0.0, 0.0]}}, "in_r²SCAN+rVV10": {"clean_wall_energy_mJ_per_m2": 257, "single_domain": {"lattice_Å": {"a": 3.104, "c": 4.973}, "change_of_polarisation_as_the_wall_passes_by_Berry_phases_µC_per_cm2": 269.7}, "deep_in_A": {"In in place of Al": {"distances_to_the_nearest_counter_ions_Å": [2.09, 2.09, 2.09, 2.11, 3.05], "Bader_charge": 1.56}, "furthest_move_of_a_host_atom": "N, by 0.21 Å"}, "deep_in_B": {"In in place of Al": {"distances_to_the_nearest_counter_ions_Å": [2.09, 2.09, 2.09, 2.11, 3.05], "Bader_charge": 1.56}, "furthest_move_of_a_host_atom": "N, by 0.21 Å"}, "at_the_lowest_of_the_wall's_places": {"In in place of Al": {"distances_to_the_nearest_counter_ions_Å": [2.09, 2.09, 2.1, 2.11, 3.05], "Bader_charge": 1.56}, "furthest_move_of_a_host_atom": "N, by 0.22 Å"}}, "from_the_last_filled_level_to_the_first_empty_one_on_the_k-mesh_deep_in_A_deep_in_B_and_at_the_lowest_place_eV": {"r²SCAN+rVV10": [5.36, 5.36, 5.29], "HSE06": [6.16, 6.16, 6.09], "with_the_walls_and_no_defect": {"r²SCAN+rVV10": 5.5, "HSE06": 6.26}}, "structure_in_r²SCAN+rVV10": {"about": "The atoms within 3.9 Å of the defect at the lowest of the wall's places, in Å from it.", "atoms": ["In 0.000 0.000 0.000", "N -0.656 -1.707 1.002", "N -0.657 1.707 1.002", "N -0.666 0.000 -1.991", "N 2.110 0.000 0.000", "N -3.049 0.000 0.003", "Al -2.527 -1.580 0.921", "Al -2.527 1.580 0.921", "Al -2.524 0.000 -1.835", "Al 2.540 1.571 0.914", "Al 2.540 -1.571 0.914", "Al 2.541 0.000 -1.827", "Al -0.015 1.569 -2.708", "Al -0.015 -1.570 -2.708", "Al 0.004 3.132 0.018", "Al 0.004 -3.132 0.018", "Al 0.000 1.579 2.737", "Al 0.000 -1.579 2.738", "N -0.591 3.099 -1.785", "N -0.591 -3.100 -1.785", "N 1.910 1.548 -2.670", "N 1.910 -1.549 -2.670", "N 1.902 3.099 0.007", "N 1.902 -3.100 0.007", "N -0.583 0.000 3.598", "N 1.902 1.555 2.694", "N 1.902 -1.555 2.695"]}, "run_times": ["r²SCAN+rVV10 relaxation of the unit cell in our DFT code, with starts or steps proposed by the learned potential PET-MAD, and its Berry phases (4 atoms): 26 s on 8 vCPUs (AMD EPYC).", "r²SCAN+rVV10 relaxations and elastic bands of a clean wall in our DFT code, with starts or steps proposed by the learned potential PET-MAD (36 atoms): 259 s on 8 vCPUs (AMD EPYC).", "r²SCAN+rVV10 single points in our DFT code, with a search for lower electronic states, 3 runs (36 to 216 atoms): 39 to 609 s each on 8 vCPUs (AMD EPYC).", "r²SCAN+rVV10 relaxations and elastic bands of the clean wall in the defect's cell, in our DFT code, with starts or steps proposed by the learned potential PET-MAD (216 atoms): 1,138 s on 16 vCPUs (AMD EPYC).", "r²SCAN+rVV10 relaxations of the defect with the wall at one place, in our DFT code, with starts or steps proposed by the learned potential PET-MAD, 6 runs (216 atoms): 117 to 161 s each on 8 vCPUs (AMD EPYC).", "r²SCAN+rVV10 relaxations in our DFT code, where the defect's forms at the wall's places differed, from each other's: 5 s on 8 vCPUs (AMD EPYC).", "r²SCAN+rVV10 elastic bands of one step of the wall, in our DFT code, with starts or steps proposed by the learned potential PET-MAD, 3 runs (216 atoms): 909 to 1,039 s each on 8 vCPUs (AMD EPYC).", "r²SCAN relaxation of the unit cell in our DFT code, with starts or steps proposed by the learned potential PET-MAD, and its Berry phases (4 atoms): 22 s on 8 vCPUs (AMD EPYC).", "r²SCAN single points in our DFT code, with a search for lower electronic states, 2 runs (216 atoms): 166 to 368 s each on 8 vCPUs (AMD EPYC).", "PBEsol relaxation of the unit cell in our DFT code, with starts or steps proposed by the learned potential PET-MAD, and its Berry phases (4 atoms): 20 s on 8 vCPUs (AMD EPYC).", "PBEsol single points in our DFT code, with a search for lower electronic states, 2 runs (216 atoms): 149 to 227 s each on 8 vCPUs (AMD EPYC).", "LDA relaxation of the unit cell in our DFT code, with starts or steps proposed by the learned potential PET-MAD, and its Berry phases (4 atoms): 17 s on 8 vCPUs (AMD EPYC).", "LDA single points in our DFT code, with a search for lower electronic states, 2 runs (216 atoms): 111 to 231 s each on 8 vCPUs (AMD EPYC).", "HSE06 relaxation of the unit cell in our DFT code, with starts or steps proposed by the learned potential PET-MAD (4 atoms): 19 s on 8 vCPUs (AMD EPYC).", "HSE06 single points in our DFT code, with a search for lower electronic states (216 atoms): 57 s on one H200.", "HSE06 single points in our DFT code, with a search for lower electronic states (216 atoms): 105 s on one H100."]}